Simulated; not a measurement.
{"reaction": "WF6(NHMe2) → WF6 + HNMe2", "what": "Loss of NHMe2 from (dimethylamine)hexafluorotungsten as a neutral molecule, in the gas", "ligands": {"NHMe2": "dimethylamine"}, "about": "Each species is calculated as one uncharged molecule in vacuum, in its lowest form found, whatever its form in a real solid, liquid or vapour. Molecules are chosen to fill series, and some have never been made.", "series": ["Loss of L from WF6L as a neutral molecule, in the gas"], "method": {"program": "The DFT code, in Gaussian basis sets, with all electrons and scalar relativity (X2C).", "structures": "Shapes, conformers and spins were searched with the learned potential OrbMol-v2. The lowest few of each spin were then relaxed in PBE0-D3(BJ), which also gave the harmonic vibrations. That used x2c-TZVPPall on C and H, and the energies' basis on other atoms.", "energies": "Single points on those structures, each with a search for lower electronic states, in x2c-TZVPPall (quadruple zeta from K on) with added diffuse functions, and with no counterpoise correction. Open shells are unrestricted, and so is a singlet where that lowers it. Each species has the spin that is lowest in ωB97M-V, which is the main method. ωB97M(2) is a double hybrid.", "CCSD(T)": "On restricted Hartree–Fock orbitals, in x2c-TZVPPall, plus MP2's change on going to x2c-QZVPPall with added diffuse functions. Hf to Hg instead have cc-pwCVTZ-PP and cc-pwCVQZ-PP, with core potentials. The valence is correlated, with any shells just under it, and the rest is frozen. It isn't extrapolated to a complete basis.", "thermal_terms": "An ideal gas at 1 bar, of rigid rotors with PBE0-D3(BJ)'s unscaled harmonic vibrations. The entropy of modes under about 100 cm⁻¹ is damped by Grimme's formula. Only one conformer counts, so entropies and free energies of floppy molecules are rough. All the methods share these terms, and the spin–orbit shift.", "charges_and_bond_orders": "Intrinsic charges and spin populations come from the DFT code's own form of intrinsic atomic orbitals, and bond orders are Wiberg–Mayer indices in similar orbitals.", "spin_orbit_coupling": "Its shift is that of self-consistent two-component PBE0, in a triple-zeta basis with spin–orbit core potentials on heavy atoms. A light degenerate radical has its first-order lowering instead, and a free F, Cl or Br atom has its hydride's shift plus that lowering (an atom's from the DFT code's built-in PBE atom)."}, "check_against_measurements": "On 25 measured binding enthalpies of neutral ligands (mostly CO on transition metals, and amines and ethers on group 13), ωB97M-V is off by a mean of 13 kJ/mol (12%), and misses the marks that were set beforehand. Its changes between like molecules are 52% off, and 23 of the 27 clear ones have the right sign. The other methods' mean errors are PBE0-D3(BJ) 14% (a miss), r²SCAN-D4 17% (a miss), ωB97M(2) 27% (a miss), CCSD(T) 9.9% on 18. CCSD(T)'s leaves out 2 cases with a free Cu atom or opposed spins, withheld by a rule made after this check showed that such values can be far off.", "check_of_the_search": "Of 139 random reactions that were searched again, with 2.5 times the effort and other random starts, 0 of 263 species and 2 of 32 saddles came out over 4 kJ/mol lower. The largest fall in a barrier was 41 kJ/mol (13%). The reaction enthalpies moved by a mean of 0.1 kJ/mol (0.04%). That leaves out 1 whose repeat hadn't ended.", "products_less_reactants": {"enthalpy_at_298_K_kJ_per_mol": {"ωB97M-V": 67.0, "PBE0-D3(BJ)": 60.1, "r²SCAN-D4": 66.5, "ωB97M(2)": 68.5, "CCSD(T)": 64.1}, "agreement": "The 5 values agree on its sign. They span 8 kJ/mol, or 13% of ωB97M-V's.", "its_parts_kJ_per_mol": {"ωB97M-V electronic energy": 78.0, "spin–orbit shift": 0.4, "PBE0-D3(BJ) zero-point energy": -14.8, "heating to 298 K": 3.4}, "PBE0-D3(BJ)_entropy_at_298_K_J_per_mol_K": 176, "ωB97M-V_Gibbs_energy_at_1_bar_kJ_per_mol": {"298 K": 15, "500 K": -22, "700 K": -57}, "D3(BJ)_dispersion's_part_of_PBE0's_value_kJ_per_mol": 15.7}, "the_broken_bond_in_PBE0-D3(BJ)": {"ligand": "NHMe2", "distances_Å": {"W–N": 2.328}, "bond_order": 0.43, "relaxed_force_constant_N_per_m": 110, "ligand's_intrinsic_charge_e": 0.31, "ligand's_Bader_charge_e": 0.25, "electronic_energy_to_part_the_unrelaxed_fragments_kJ_per_mol": 183, "their_relaxation_afterwards_kJ_per_mol": {"the rest": -107, "the ligand": -5}}, "ceilings_on_the_rate": {"method": "A rough ceiling, as no path was searched: the equilibrium constant, times the rate at which the two products would rejoin if every collision of hard spheres 5 Å across did so, and at most kT/h. A barrier to rejoining, a change of spin or the need to line up makes the real rate lower, perhaps by powers of ten. It's the forward rate alone, in the high-pressure limit, so a small molecule at a reactor's pressure can be far slower, and a surface far faster. The rates aren't checked against measurements, and an error of 10 kJ/mol changes one 8-fold at 300 °C. The methods share their entropies, whose error can be tenfold too, and isn't in the spread.", "200 °C": {"log10_of_the_rate_per_s": {"ωB97M-V": 11.7, "PBE0-D3(BJ)": 12.4, "r²SCAN-D4": 11.7, "ωB97M(2)": 11.5, "CCSD(T)": 12.0}, "spread_across_methods_in_powers_of_ten": 0.9, "in_ωB97M-V": {"set_by": "the products' parting", "ΔH_kJ_per_mol": 65, "log10_of_the_prefactor_of_exp(−ΔH/RT)_per_s": 18.9}}, "300 °C": {"log10_of_the_rate_per_s": {"ωB97M-V": 12.9, "PBE0-D3(BJ)": 13.1, "r²SCAN-D4": 13.0, "ωB97M(2)": 12.8, "CCSD(T)": 13.1}, "spread_across_methods_in_powers_of_ten": 0.3, "at the cap that kT/h sets": ["PBE0-D3(BJ)", "CCSD(T)"], "in_ωB97M-V": {"set_by": "the products' parting", "ΔH_kJ_per_mol": 64, "log10_of_the_prefactor_of_exp(−ΔH/RT)_per_s": 18.7}}, "400 °C": "In every method it's at the cap that kT/h sets, 10^13.1 per s, so the energies don't limit it."}, "species": [{"species": "WF6(NHMe2)", "name": "(dimethylamine)hexafluorotungsten", "formula": "C2H7F6NW", "spin": "singlet", "starts_relaxed": {"by the learned potential": 40, "by DFT, until clearly higher": 3}, "in_PBE0-D3(BJ)": {"bonds_to_the_centre": [{"ligand": "F", "count": 4, "distances_Å": {"W–F": 1.859}, "bond_order": 0.75, "relaxed_force_constant_N_per_m": 401, "ligand's_intrinsic_charge_e": -0.46}, {"ligand": "F", "count": 2, "distances_Å": {"W–F": 1.873}, "bond_order": 0.72, "relaxed_force_constant_N_per_m": 348, "ligand's_intrinsic_charge_e": -0.47}, {"ligand": "NHMe2", "count": 1, "distances_Å": {"W–N": 2.328}, "bond_order": 0.43, "relaxed_force_constant_N_per_m": 110, "ligand's_intrinsic_charge_e": 0.31}], "angles_degrees": {"F–W–F": [77, 79, 80, 91, 92, 128, 148], "F–W–N": [72, 77, 141]}, "centre's_charge_e": {"intrinsic": 2.42, "Bader": 3.47}, "dipole_moment_D": 5.83, "highest_filled_level_eV": -9.63, "orbital_gap_eV": 6.32, "zero_point_energy_kJ_per_mol": 295.9, "entropy_at_298_K_J_per_mol_K": 449, "strongest_harmonic_infrared_bands_[cm⁻¹,km/mol]": [[342, 65], [651, 178], [668, 189], [678, 236], [724, 58]], "atoms_Å": "W 0.000 0.000 0.000; F 1.612 0.864 -0.339; F -1.846 -0.108 -0.299; F -0.585 1.411 1.084; F 0.362 -0.638 -1.709; F -0.290 -1.812 0.247; F 0.914 -0.361 1.569; C 0.267 2.937 -1.362; N -0.623 1.770 -1.377; C -1.003 1.413 -2.748; H -0.211 3.775 -1.874; H 1.195 2.687 -1.871; H 0.489 3.215 -0.336; H -1.469 2.018 -0.875; H -1.703 0.582 -2.730; H -0.115 1.116 -3.302; H -1.465 2.271 -3.241"}}, {"species": "WF6", "name": "tungsten hexafluoride", "formula": "F6W", "spin": "singlet", "starts_relaxed": {"by the learned potential": 16, "by DFT, until clearly higher": 3}, "in_PBE0-D3(BJ)": {"bonds_to_the_centre": [{"ligand": "F", "count": 6, "distances_Å": {"W–F": 1.831}, "bond_order": 0.82, "relaxed_force_constant_N_per_m": 517, "ligand's_intrinsic_charge_e": -0.41}], "angles_degrees": {"F–W–F": [90, 180]}, "centre's_charge_e": {"intrinsic": 2.49, "Bader": 3.57}, "dipole_moment_D": 0.0, "highest_filled_level_eV": -12.77, "orbital_gap_eV": 8.29, "zero_point_energy_kJ_per_mol": 38.1, "entropy_at_298_K_J_per_mol_K": 353, "strongest_harmonic_infrared_bands_[cm⁻¹,km/mol]": [[246, 103], [716, 837]], "atoms_Å": "W 0.000 0.000 0.000; F -1.248 -1.282 -0.390; F 1.213 -0.853 -1.074; F 1.245 1.285 0.390; F -1.214 0.851 1.075; F 0.573 -0.989 1.431; F -0.570 0.990 -1.431"}}, {"species": "HNMe2", "name": "dimethylamine", "formula": "C2H7N", "smiles": "CNC", "spin": "singlet"}], "run_times": ["search over shapes, conformers and spins, with the learned potential OrbMol-v2, 3 runs (7 to 17 atoms): 16 to 210 s each on 4 vCPUs (AMD EPYC).", "PBE0-D3(BJ) relaxations and vibrations, in the DFT code (17 atoms): 749 s on 8 vCPUs (AMD EPYC).", "single points in four functionals, with PBE0's charges and bond orders, in the DFT code (17 atoms): 169 s on 8 vCPUs (AMD EPYC).", "PBE0-D3(BJ) relaxations and vibrations, in the DFT code, 2 runs (7 to 10 atoms): 17 to 402 s each on 4 vCPUs (AMD EPYC).", "single points in four functionals, with PBE0's charges and bond orders, in the DFT code, 2 runs (7 to 10 atoms): 28 to 54 s each on 4 vCPUs (AMD EPYC).", "PBE0 single points without and with spin–orbit coupling, in the DFT code (17 atoms): 21 s on 8 vCPUs (AMD EPYC).", "CCSD(T) in a triple-zeta basis, and MP2 in a quadruple-zeta one, in the DFT code (17 atoms): 29 s on one H200.", "PBE0 single points without and with spin–orbit coupling, in the DFT code, 2 runs (7 to 10 atoms): 4 to 6 s each on 4 vCPUs (AMD EPYC).", "CCSD(T) in a triple-zeta basis, and MP2 in a quadruple-zeta one, in the DFT code (7 atoms): 54 s on 16 vCPUs (AMD EPYC).", "CCSD(T) in a triple-zeta basis, and MP2 in a quadruple-zeta one, in the DFT code (10 atoms): 11 s on 8 vCPUs (AMD EPYC).", "PBE0-D3(BJ) single points of the two unrelaxed fragments, in the DFT code (7 atoms): 13 s on 8 vCPUs (AMD EPYC)."]}